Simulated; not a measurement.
{"formula": "In3Ga8Sn", "space_group": "P3m1", "property": "optical response and colour of a metal", "method": {"name": "r²SCAN", "program": "dft", "known_error": "In our tests on 21 metals, its reflectance near 633 nm missed the measured one by 4 percentage points in the median, but by 19 to 28 in copper, TiN and AuAl₂, and in an earlier test by 38 in VN."}, "notes": ["The spectrum is that of independent particles, without local fields or spin–orbit coupling. The free electrons' damping isn't calculated, but taken as 0.1 eV. The transitions between bands are smeared by 0.1 eV, and their lifetimes, which would smooth peaks and dips, are left out.", "A reflectance is a flat surface's at normal incidence, and the colour is that of its mirror reflection in daylight. They and ε are means over polarisations. The film is free-standing and has that mean ε, and the sunlight is AM1.5G. The sphere is far smaller than the wavelength, and a value for a range is a mean over photon energy.", "The lowest plasmon is taken as the first energy at which ε₁ rises through zero with an ε₂ under 2, or under 5 if that zero is sharp. The strongest peak of energy loss can lie far higher. Over 8 eV ε₁ often grazes zero, so the plasmon can be many eV wide, and another zero could have counted. Its energy hasn't been tested against measurement.", "The remaining notes are on the crystal's structure and ground state.", "r²SCAN puts grey tin, the reference for Sn, about 0.1 eV per atom too far below white tin, the metal (against the real difference in Mehl et al., arXiv:2010.07168). So a metal's formation energy can be about 0.1 eV too high for each Sn atom, as our fit to measured intermetallics also finds, with a wide scatter. That changes its energy above the hull only where elemental Sn is a competing phase."], "structure": {"cell": {"a": 5.727, "c": 8.887}, "sites": [["In", "1a", 0, 0, 0], ["In", "1a", 0, 0, 0.3646], ["In", "1b", "1/3", "2/3", 0.484], ["Ga", "1c", "2/3", "1/3", 0.4297], ["Ga", "1c", "2/3", "1/3", 0.9273], ["Ga", "3d", 0.4944, 0.5056, 0.1748], ["Ga", "3d", 0.8392, 0.1608, 0.6791], ["Sn", "1b", "1/3", "2/3", 0.8448]], "relaxed_in": "r²SCAN", "starting_structure": "a calculated one from the Alexandria database"}, "values": {"unscreened_plasma_energy_of_free_electrons_eV": 8.4, "least_unscreened_plasma_energy_over_polarisations_eV": 7.77, "polarisation_of_plasmon_and_onset": "across c", "lowest_plasmon_eV": 12.7, "interband_onset_eV": null, "reflectance_percent": {"450 nm": 93, "550 nm": 93, "633 nm": 92, "650 nm": 92}, "permittivity_at_633_nm": {"ε1": -55, "ε2": 17}, "interband_ε2": {"0.5 eV": 313, "0.75 eV": 150, "1 eV": 94, "1.25 eV": 61, "1.5 eV": 36, "2 eV": 15, "3 eV": 4.3, "5 eV": 1.0}, "plasmonic_quality_−ε1/ε2_at_633_nm": 3.2, "colour_CIELAB": {"L*": 97, "a*": 0, "b*": 0, "C*": 0}, "sunlight_absorbed_by_an_opaque_piece_percent": 8, "daylight_through_a_10_nm_film_percent": 10, "width_of_hyperbolic_range_eV": 0.0, "absorption_of_a_small_sphere_in_water_um2_per_um3": {"400 to 700 nm": 2.2, "700 to 1350 nm": 0.62}, "mean_interband_ε2_from_800_to_2500_nm": 112}, "ground_state": {"method": "r²SCAN", "program": "dft", "energy_above_hull_meV_per_atom": 141, "magnetic_order": "none"}, "notes_on_the_results": {"notes": ["The free electrons' plasma energy is 8.40 eV (8.7 across c and 7.8 along c). The plasmon is given for light polarised across c, where the crystal conducts best. With the transitions between bands, the lowest plasmon lies at 12.70 eV, where that polarisation's ε₁ rises through zero and ε₂, with the free electrons' part, is 0.06.", "For light polarised across c, the ε₂ of the transitions between bands is already over 1 at 0.3 eV, the lowest energy that is looked at, so no onset is given. A clear window, in which it stays under 1 just above the plasmon, is looked for only where the plasmon lies under 5 eV.", "The absorption of a small sphere of it in water has no strong, clear peak between 0.5 and 5 eV, but rises to 32 μm² per μm³ by 5 eV. The sphere's plasmon needs ε₁ near −3.5 and a small ε₂."]}, "run_times": {"this_property": ["r²SCAN single point with independent-particle optics (12 atoms, 288 k-points, 155 bands, k·p interpolation between the k-points): 95 s on 4 vCPUs (AMD EPYC)."]}}